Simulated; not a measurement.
{"step": "CH4* → CH3* + H*", "covered_by": "Al(CH3)*, 6 in the cell, or 6.6 a nm²", "face": "CoAl(110)", "about": "Part of a network of reactions for the thermal atomic layer deposition of CoAl on itself. The slab was cut from the crystal at rev-vdW-DF2's lattice (a = 2.839 Å), and is 6.2 Å thick, with its lowest 50% of atoms held and Al and Co outermost. It's the face that NiAl and RhAl have lowest in rev-vdW-DF2, and its surface energy is 5% above that of CoAl's own lowest, (210), at the middle of the film's range of chemical potentials. In rev-vdW-DF2's tests of this slab with Cl, CO and an adatom, a finer k-mesh than the energies' moved an energy of adsorption by up to 0.02 eV (0.8%), a wider cell (where the site was the same) by 0.006 eV (0.3%), and more held layers by 0.04 eV (1.9%), where the percentages are of those energies' mean size. The clean slab has no moment in rev-vdW-DF2, but r²SCAN+rVV10 has a magnetic state that is 41 meV an atom lower, which isn't used.", "method": "Plane-wave PAW DFT in our DFT code. rev-vdW-DF2 made the structures and vibrations, from starts that learned potentials proposed, and r²SCAN+rVV10, optB88-vdW and RPBE are single points on those structures. optB88-vdW is close kin to rev-vdW-DF2, so their agreement shows little. RPBE has no dispersion, so it binds large fragments too weakly, to the slab and to each other. A star marks what is adsorbed. Energies are electronic, with no zero-point energy unless they say so. PET-MAD ran with D3 dispersion. The slab is Al32Co32, with its lowest 32 atoms held, in a cell of 0.91 nm² by 25 Å, with a dipole correction. Its k-mesh is 2×2 shifted for structures and 3×3 shifted for energies, which are extrapolated from a Gaussian smearing of 0.2 eV. Each energy had a search for lower electronic states. rev-vdW-DF2's also tested for a magnet, and the other methods have spin only where it found one. In a bond or a structure the slab's atoms are marked (s) and the layer's (l), and z is from the slab's highest atom under the layer alone. Atoms count as bonded within 1.22 times the sum of their covalent radii plus 0.1 Å, and hollows of different stacking aren't told apart. Wavenumbers are with the slab held still, so by the reduced mass the stretch of a bond to one of its atoms is too low, by up to about half where that atom is much the lighter. The layer is held still too, so the stretch of a heavy atom's bond to one of its light atoms can be several times too low. The layer's copies are spectators, and whatever the equation names is added to them. Every structure has that same count, which stay whole on the slab but are arranged anew, and its energy is taken against the layer alone, as its own search arranged it, which needn't be the lowest way. What is added can squeeze the spectators into the rest of a small cell, which can cost more than on a wide face at this coverage. Only a metal atom that is added, bare or in a complex, may bond to spectators, and not if one of its ligands is their like. Any other bond to one counts as another species, and so as another step. Whether such a layer would form, or last at a process's temperature, isn't tested here. Each reactant and product is at its lowest found, in a cell of its own with the whole layer.", "the_layer_alone_in_rev-vdW-DF2": {"copies_by_their_bonds": {"Al to 2 Al and 2 Co": 6}, "contacts_of_bonding_length_between_copies": {"Al–Al": 4}}, "search": "The learned potential PET-MAD began 18 scans and 40 guesses with the bonds half made, tried tops in 112 further arrangements of the spectators, and refined the lowest. DFT tried 2 of its lowest paths, and a lower one may exist. Moves between sites, of the spectators too, are taken to be faster than the step.", "known_errors": ["Against 15 barriers of small molecules on Ru, Rh, Ir and NiAl, derived from measurements (three are those of functionals that match molecular beams, one of them RPBE), the mean absolute error was 0.41 eV (46% of the mean size) in rev-vdW-DF2, 0.50 (55%) in r²SCAN+rVV10, 0.35 (39%) in optB88-vdW and 0.16 (18%) in RPBE. On average rev-vdW-DF2 put the 7 from the gas 0.56 eV (77%) too low, the 5 splittings on the surface 0.29 eV (31%) too low and the 3 recombinations 0.28 eV (22%) too high. In rev-vdW-DF2, 29 differences between them of over 0.2 eV (0.87 on average) were 58% off, and 86% had the right sign. So rev-vdW-DF2 missed our pass mark (0.2 eV and 25%, with differences under 50% off and 85% right in sign). RPBE met it. Trends between faces are barely tested. No measured case had a halogen, a precursor or a large ligand, or was on Mo or a silicide.", "That check is of clean faces. Among spectators only two values were checked, water's binding among O on Ru and CO's barrier to burning among O on Rh (with 0.44 of a layer, against the measured 0.5), and the mean absolute error was 0.18 eV (20% of the mean size) in rev-vdW-DF2, 0.33 (37%) in r²SCAN+rVV10, 0.18 (21%) in optB88-vdW and 0.27 (30%) in RPBE. These are too few for a pass.", "A lower arrangement may exist. A fragment that is no step's reactant has seldom had such a start.", "Of 161 random states and tops on covered faces, a search twice as long from another seed found one lower by over 0.1 eV for 29 (18%), by 1.12 eV at most, and only a higher one for 25. It found one for 1 of the 2 that had none.", "In 14 random cases with no spin in the narrower cells, VASP's r²SCAN+rVV10 gave the saddles' heights over their two ends within 0.008 eV of this program's on average (1.0% of their mean size), and 0.04 eV at worst."], "outcome": "The top is a saddle that was converged on DFT's forces, with a negative curvature along its mode. DFT relaxations from its two sides gave the structures before and after it. Those could stop at 0.05 eV/Å, so either may be a shelf and no true minimum.", "top_above_the_reactants_eV": {"covered": {"rev-vdW-DF2": 1.33, "r²SCAN+rVV10": 1.09, "optB88-vdW": 1.46, "RPBE": 2.11, "range": "1.02 eV, 68% of their mean size (0.37 eV without RPBE)"}, "clean": {"rev-vdW-DF2": 0.59, "r²SCAN+rVV10": 0.51, "optB88-vdW": 0.71, "RPBE": 0.93}}, "top_above_the_free_molecule_eV": {"covered": {"rev-vdW-DF2": 1.23, "r²SCAN+rVV10": 0.99, "optB88-vdW": 1.32, "RPBE": 2.15, "range": "1.16 eV, 82% of their mean size (0.33 eV without RPBE)", "signs": "agree"}, "clean": {"rev-vdW-DF2": 0.48, "r²SCAN+rVV10": 0.39, "optB88-vdW": 0.56, "RPBE": 0.98}}, "top_above_the_products_eV": {"covered": {"rev-vdW-DF2": 0.56, "r²SCAN+rVV10": 0.62, "optB88-vdW": 0.58, "RPBE": 0.53, "range": "0.09 eV, 16% of their mean size (0.06 eV without RPBE)"}, "clean": {"rev-vdW-DF2": 1.06, "r²SCAN+rVV10": 1.21, "optB88-vdW": 1.0, "RPBE": 0.9}}, "reaction_energy_eV": {"covered": {"rev-vdW-DF2": 0.76, "r²SCAN+rVV10": 0.48, "optB88-vdW": 0.88, "RPBE": 1.58, "range": "1.10 eV, 119% of their mean size (0.40 eV without RPBE)", "signs": "agree"}, "clean": {"rev-vdW-DF2": -0.46, "r²SCAN+rVV10": -0.7, "optB88-vdW": -0.29, "RPBE": 0.03}}, "rise_of_the_top_from_the_clean_face_eV": {"rev-vdW-DF2": 0.75, "r²SCAN+rVV10": 0.6, "optB88-vdW": 0.76, "RPBE": 1.17, "range": "0.57 eV, 70% of their mean size (0.16 eV without RPBE)", "signs": "agree"}, "rates": {"about": "By transition-state theory, at kT/h over the highest in free energy of the top and the two sides, with no tunnelling, diffusion or count of equivalent paths. Where two fragments meet, a constant is per site, and is to be multiplied by both coverages. The adsorbate's atoms vibrate harmonically on a rigid slab, with imaginary modes and those under 50 cm⁻¹ raised to that, which understates the entropy of what is loosely bound. They leave out the layer's own vibrations and the entropy of its arrangements.", "°C": [200, 300, 400], "forward": {"rev-vdW-DF2_zero_point_change_to_the_top_eV": -0.12, "rev-vdW-DF2_prefactor_over_the_top_at_300_°C_per_s": "1.7e+10", "log10_rate_constant_per_s": {"rev-vdW-DF2": [-2.6, -0.4, 1.2], "r²SCAN+rVV10": [-0.1, 1.7, 3.0], "optB88-vdW": [-4.0, -1.5, 0.2], "RPBE": [-10.9, -7.2, -4.7], "range": [10.8, 8.9, 7.7], "range_without_RPBE": [3.9, 3.2, 2.8]}}, "backward": {"rev-vdW-DF2_zero_point_change_to_the_top_eV": 0.01, "rev-vdW-DF2_prefactor_over_the_top_at_300_°C_per_s": "7.2e+12", "log10_rate_constant_per_s": {"rev-vdW-DF2": [6.7, 7.8, 8.6], "r²SCAN+rVV10": [6.2, 7.4, 8.2], "optB88-vdW": [6.6, 7.7, 8.5], "RPBE": [7.1, 8.1, 8.8], "range": [0.9, 0.7, 0.6], "range_without_RPBE": [0.5, 0.4, 0.4]}}, "from_the_gas": {"about": "Of an ideal gas that is trapped at every collision, and then either leaves or takes this step, on 15 sites a nm². It assumes a free way to where the path begins, which may be a ready hole in the layer, so the real chance may be orders of magnitude lower.", "collisions_per_site_and_s_at_10_Pa": [20000.0, 18000.0, 17000.0], "log10_chance_per_collision_if_the_way_in_is_free": {"rev-vdW-DF2": [-14.3, -12.1, -10.5], "r²SCAN+rVV10": [-11.7, -10.0, -8.7], "optB88-vdW": [-15.2, -12.9, -11.1], "RPBE": [-24.1, -20.2, -17.4], "range": [12.4, 10.2, 8.7], "range_without_RPBE": [3.5, 2.9, 2.4]}}}, "in_rev-vdW-DF2": {"apart": {"CH4*": "it lies clear of the slab", "CH3*": "C to 1 Co", "H*": "H to 2 Co"}, "along_the_path": {"before": {"eV_against_the_top_on_the_structures_mesh": -0.86, "parting_C1–H2_Å": 1.1, "bonded": "it lies clear of the slab"}, "top": {"eV_against_the_top_on_the_structures_mesh": 0.0, "parting_C1–H2_Å": 1.48, "bonded": "C to 1 Co; H to 1 Co"}, "after": {"eV_against_the_top_on_the_structures_mesh": -0.48, "parting_C1–H2_Å": 2.36, "bonded": "C to 1 Co; H to 1 Al and 2 Co"}}, "at_the_top": {"bonds_to_the_slab_Å": {"C1–Co(s)": [2.18], "H2–Co(s)": [1.57]}, "own_bonds_Å": {"C1–H3": 1.1, "C1–H4": 1.1, "C1–H5": 1.09}, "bader_charge_e": -0.26, "bader_charges_e": {"C1": -0.21, "H2": -0.07, "H3": -0.01, "H4": 0.0, "H5": 0.03}, "work_function_eV": {"the_layer_alone": 4.23, "with_it": 4.11}, "wavenumbers_cm-1": "1003i 117 134 177 363 379 746 861 1168 1395 1411 1657 2931 3009 3056", "to_the_nearest_spectators_Å": ["H3–H(l) 2.39", "H2–Al(l) 3.03", "H4–Al(l) 3.18"], "structure_Å": "C1 0.00 0.00 2.17; H2 -0.55 -0.84 1.09; H3 -0.98 0.12 2.65; H4 0.52 -0.83 2.67; H5 0.58 0.92 2.31; Co(s) 0.09 0.08 -0.01; H(l) -1.69 2.02 3.93; Al(l) -2.23 -3.27 1.79; Al(l) 2.43 -3.23 1.84"}}, "run_times": ["a search for a fragment's layers with the learned potential PET-MAD (119 atoms): 3,109 s on 16 vCPUs (AMD EPYC).", "anneals by molecular dynamics, and relaxations with a learned potential, and not DFT (94 atoms): 116 s on one shared H100.", "relaxations with a learned potential, and not DFT (94 atoms): 1 s on one shared H100.", "rev-vdW-DF2 relaxation of a slab in our DFT code, 4 runs (94 atoms): 56 to 166 s each on 16 vCPUs (AMD EPYC).", "rev-vdW-DF2 single point on a slab in our DFT code, with a search for lower electronic states, 3 runs (94 to 99 atoms): 27 to 1,393 s each on 16 vCPUs (AMD EPYC, Intel Xeon).", "a search for a fragment's poses with the learned potential PET-MAD (69 atoms): 171 s on 16 vCPUs (Intel Xeon).", "a search for a step's saddles with the learned potential PET-MAD, 2 runs (69 to 99 atoms): 560 to 2,853 s each on 16 vCPUs (AMD EPYC, Intel Xeon).", "a search for a fragment's poses among spectators with the learned potential PET-MAD (99 atoms): 391 s on 16 vCPUs (AMD EPYC).", "rev-vdW-DF2 search for a saddle and its ends in our DFT code, with the learned potential PET-MAD choosing the steps (99 atoms): 922 s on 16 vCPUs (Intel Xeon).", "r²SCAN+rVV10 single point on a slab in our DFT code, with a search for lower electronic states, 2 runs (94 to 99 atoms): 108 to 119 s each on 16 vCPUs (AMD EPYC).", "optB88-vdW single point on a slab in our DFT code, with a search for lower electronic states, 2 runs (94 to 99 atoms): 39 to 76 s each on 16 vCPUs (AMD EPYC).", "RPBE single point on a slab in our DFT code, with a search for lower electronic states, 2 runs (94 to 99 atoms): 34 to 35 s each on 16 vCPUs (AMD EPYC).", "rev-vdW-DF2 force constants of an adsorbate by finite differences in our DFT code (99 atoms): 323 s on 16 vCPUs (AMD EPYC)."]}